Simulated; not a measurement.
{"formula": "Au6Sn2Si", "space_group": "P2_1/c", "property": "Mössbauer parameters", "of": {"nucleus": "119Sn"}, "method": {"name": "r²SCAN", "program": "dft", "known_error": "In our tests its isomer shifts missed 27 measured ones by 0.12 mm/s on average, and its splittings were typically a quarter off, and too large for tin(II)."}, "notes": ["The parameters are for atoms at rest. Velocities are for the γ ray of 23.87 keV. The splitting has the sign of eQVzz, for the excited level's tabulated quadrupole moment Q of −132 mb (Stone, IAEA, INDC(NDS)-0833, 2021).", "The isomer shift is against CaSnO₃ or SnO₂, from the density at the nucleus by a straight line that is fitted to the measured shifts of 27 sites. How well it ranks similar crystals hasn't been tested.", "Spin–orbit coupling is left out, which can move the gradients at and beside Au and Sn. In our tests it moved some heavy elements' by next to nothing, and Bi's in Bi₂Se₃ by over half."], "structure": {"cell": {"a": 5.153, "b": 7.528, "c": 9.714, "beta": 105.53}, "sites": [["Au", "4e", 0.0272, 0.0726, 0.2493], ["Au", "4e", 0.1206, 0.6753, 0.9967], ["Au", "4e", 0.371, 0.1689, 0.9404], ["Sn", "4e", 0.4624, 0.0843, 0.6721], ["Si", "2a", 0, 0, 0]], "relaxed_in": "r²SCAN", "starting_structure": "a calculated one from the Alexandria database"}, "values": {"sites": {"Sn": {"isomer_shift_mm_per_s": 2.69, "quadrupole_splitting_mm_per_s": -0.51, "Vzz_1e21_V_per_m2": 5.71, "asymmetry": 0.66, "Vzz_axis": "at 65° to its shortest bond (to Au)"}}}, "ground_state": {"method": "r²SCAN", "program": "dft", "energy_above_hull_meV_per_atom": 95, "magnetic_order": "none"}, "notes_on_the_results": {"notes": ["By Löwdin's projections, Sn's valence shell holds 1.78 s and 2.63 p electrons, of which the p orbital along the axis of Vzz holds 0.82 electrons, and the two across it 0.91 each on average. These counts move charge from anions to cations, so they compare only between sites with like neighbours, and to about 0.03 electron. In our tests an imbalance of under 0.2 electron followed the gradient poorly. In a few test crystals an s electron was worth about +3.6 mm/s of shift, and a p electron −0.4."]}, "run_times": {"this_property": ["r²SCAN single point with electric field gradients, 2 runs (18 atoms): 25 s (240 k-points) and 83 s (588 k-points) on 16 vCPUs.", "r²SCAN single point (18 atoms, 240 k-points): 21 s on 16 vCPUs (AMD EPYC).", "Together these used 34 vCPU-minutes."]}}